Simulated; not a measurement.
{"formula": "Ba3Y4O9", "space_group": "R32", "property": "thermal expansion", "method": {"name": "harmonic phonons by finite displacements in r²SCAN", "program": "Our DFT code for the forces and phonopy 4.13 for the interpolation, with our own scripts for the force constants and sums", "known_error": "In our tests of r²SCAN, 11 of 136 crystals with a measured structure had an imaginary mode, and in 7 crystals whose lowest mode was at 20i to 73i cm⁻¹, VASP's lay within 9 cm⁻¹ of it."}, "notes": ["Wavevectors q are in the reciprocal axes of the conventional cell.", "The remaining notes are on the crystal's structure and ground state.", "The gap in r²SCAN is typically 20 to 30% too narrow, by our tests."], "caution": "Some of these results are doubtful; see the notes after them.", "values": {"mean_linear_expansion_at_300_K_1e-6_per_K": null}, "structure": {"cell": {"a": 6.096, "c": 25.438}, "sites": [["Ba", "3a", 0, 0, 0], ["Ba", "6c", 0, 0, 0.4169], ["Y", "6c", 0, 0, 0.1565], ["Y", "6c", 0, 0, 0.2819], ["O", "9d", 0.4357, 0, 0], ["O", "18f", 0.0138, 0.5694, 0.4437]], "relaxed_in": "r²SCAN", "starting_structure": "a calculated one from the Materials Project"}, "ground_state": {"method": "r²SCAN", "program": "our DFT code", "energy_above_hull_meV_per_atom": 24, "magnetic_order": "none"}, "notes_on_the_results": {"notes": ["No expansion was calculated, since the quasi-harmonic approximation needs every phonon to be real.", "There are imaginary modes at 2 of the 4 wavevectors that were calculated. The lowest calculated mode is 16i cm⁻¹ at q = (0, 1/2, 1). It has 94% of its kinetic energy on Ba, and moves the atoms mostly along c. Ba moves furthest. So the crystal would probably distort at 0 K, unless zero-point motion prevents it. Heat can make such a structure stable, which harmonic phonons can't show.", "The remaining notes are on the crystal's structure and ground state.", "The crystal's relaxation began in space group R3 with 16 atoms in the primitive cell, and ended within 0.03 Å of the higher symmetry of space group R32."]}, "run_times": {"this_property": ["Our DFT code, r²SCAN single point, 78 runs: from 12 s (16 atoms, 32 k-points) to 39 s (32 atoms, 16 k-points) on 4 vCPUs (AMD EPYC), summing to 34 min.", "Our DFT code, r²SCAN DFPT permittivity and Born charges with their ground state (16 atoms, 32 k-points, further k-points of its own for the field's response): 13 s on 16 vCPUs (AMD EPYC).", "phonopy, phonon spectrum and thermal properties from given force constants (16 atoms): 3 s on 4 vCPUs (AMD EPYC).", "phonopy, phonon density of states from given force constants (16 atoms): 4 s on 4 vCPUs (Intel Xeon).", "Together these used 2.3 vCPU-hours."]}}